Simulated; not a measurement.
{"formula": "Tl2CuAuCl6", "space_group": "I4/mmm", "property": "refractive index and optical absorption", "method": {"name": "r²SCAN+rVV10 by independent particles, moved to HSE06's gap, without excitons, local fields, phonons or spin–orbit coupling", "program": "dft", "known_error": "In our tests on 54 crystals with direct gaps over 1.2 eV, it missed the refractive index measured below the gap by 3% on average, while Abbe numbers were about a quarter too high, and absorption near the edge was often only half the measured."}, "notes": ["The onsets share the error of HSE06's gap. In our tests on 80 compounds of Cu or Ag, HSE06 missed the measured gap by 0.35 eV on average, and was usually too narrow.", "In our tests on five halides of Tl or Pb, HSE06's gap with the coupling was 0.4 to 1.0 eV narrower than the measured one.", "Coordinates of k are in the reciprocal axes of the conventional cell.", "The remaining notes are on the crystal's structure and ground state.", "r²SCAN binds monovalent Cu in halides too weakly against divalent Cu and the metal, by 0.3 to 0.5 eV for each Cu atom in our tests against measurement. So it makes the real CuCl, CuBr and CuI unstable, and halides with less Cu too stable.", "The ground state's two gaps alone don't show whether spin–orbit coupling has inverted the bands.", "r²SCAN+rVV10 puts Cu's and Ag's filled d levels too high, so such a compound's gap is typically 1 to 2 eV too narrow, and can close."], "caution": "Some of these results are doubtful; see the notes after them.", "values": {"refractive_index_at_long_wavelengths": 3.95, "electronic_permittivity": 17.0, "refractive_index_at_589_nm": 1.39, "refractive_index_at_589_nm_by_polarisation": {"across c": 0.8, "along c": 2.57}, "birefringence_at_long_wavelengths": 2.531, "birefringence_at_589_nm": 1.765, "abbe_number": null, "onset_of_direct_absorption_at_1_per_μm_eV": 0.6, "onset_above_band_gap_eV": 0.12, "onset_of_direct_absorption_at_10_per_μm_eV": 0.65, "direct_absorption_at_589_nm_per_μm": 36, "efficiency_of_an_ideal_solar_cell_0.5_μm_thick_by_direct_absorption_percent": 12.8}, "structure": {"cell": {"a": 6.913, "c": 10.37}, "sites": [["Tl", "4d", 0, 0.5, 0.25], ["Cu", "2a", 0, 0, 0], ["Au", "2b", 0, 0, 0.5], ["Cl", "4e", 0, 0, 0.2124], ["Cl", "8h", 0.2589, 0.2589, 0]], "relaxed_in": "r²SCAN+rVV10", "starting_structure": "a calculated one from the Alexandria database"}, "ground_state": {"method": "r²SCAN+rVV10", "program": "dft", "energy_above_hull_meV_per_atom": 6, "magnetic_order": "none"}, "notes_on_the_results": {"notes": ["Every transition is moved up by 0.42 eV, which makes the least direct gap 0.60 eV, as in HSE06. The band gap in HSE06 is 0.48 eV, and without phonons nothing is absorbed between the two.", "The transition across r²SCAN+rVV10's least direct gap, at a point near k = (0.46, 0, 0), is allowed: its Kane energy 2|p|²/m is 1.83 eV, as a mean over polarisations (2.7 across c and 0.00 along c).", "Some polarisation reaches 1 per μm at 0.60 eV, and at 0.95 eV all of them do, a spread of 0.36 eV. By axis, it is first reached at 0.60 eV across c and 0.95 eV along c.", "Up to 8 eV, the mean ε₂, smoothed by 0.1 eV, has peaks of 20 at 0.8 eV, 17 at 1.5 eV and 6.1 at 5.9 eV.", "Light of 589 nm lies above the direct gap, so the index there is the real part of a complex one, which we haven't tested and which can change fast with the wavelength. The mean index doesn't rise from 656 nm to 486, where it is 1.56 and 1.02, so it has no Abbe number.", "The mean indices, the absorption, its onsets and the efficiency are from n and k averaged over the three principal polarisations, whose permittivities are the eigenvalues of the complex tensor. The electronic permittivity is the mean of those eigenvalues in the static limit, and so needn't be the mean index squared. At 589 nm the three polarisations have indices of 0.80, 0.80 and 2.57, and coefficients 4πk/λ of 51, 51 and 4.3 per μm. Where the polarisations differ much, a real film or powder can be far from their mean, depending on its grains' size and orientation. For the first and second polarisations, ε₁ is negative, and a flat face would reflect 64% of the light, so the coefficient says how fast light dies away inside the crystal, and not how much of a beam is absorbed. Strong transitions at lower photon energies push at least one polarisation's ε₁ near or below zero there. Local fields and those transitions' lifetimes would move and weaken that resonance, so the values at this wavelength are only rough.", "Sunlight (AM1.5G) offers 66.8 mA/cm² above the band gap of 0.48 eV, of which a film 500 nm thick on a mirror, with no reflection at its front, absorbs 62.4 by direct transitions. With only the radiative loss of a perfect absorber with that gap, a film's efficiency would be 12.8%. That is as uncertain as the absorption near the edge.", "The shift exceeds the gap that it corrects, so the strength of the absorption near the edge is uncertain. If p, d or f levels of Tl and Au form a band edge, spin–orbit coupling mixes them, which can shrink the spread between polarisations.", "Where absorption is strong near so narrow a direct gap, a small error in that gap changes the index greatly, even at long wavelengths. So the index, the permittivity and any birefringence may be far off.", "Spin–orbit coupling, which is left out, widens the least direct gap by 0.05 eV, and may move the onsets by as much.", "Spin–orbit coupling may invert these bands, which would make this spectrum's edge false."]}, "run_times": {"this_property": ["HSE06 single point with band energies, 3 runs (10 atoms, 75 k-points): from 13 s (bands at 4 k-points) to 55 s (bands at 11 k-points) on 16 vCPUs, summing to 1.8 min.", "HSE06 single point (10 atoms, 75 k-points): 28 s on 16 vCPUs (Intel Xeon).", "r²SCAN+rVV10 single point with independent-particle optics (10 atoms, 5×5×5 k-mesh, 99 bands, k·p interpolation between the k-points): 43 s on 4 vCPUs (Intel Xeon).", "r²SCAN+rVV10 single point with independent-particle optics (10 atoms, 5×5×5 k-mesh, 1 k-point for the optics, 14 empty bands): 36 s on 4 vCPUs (Intel Xeon).", "Together these used 42 vCPU-minutes."]}}